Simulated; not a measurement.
{"formula": "K2B2S7", "space_group": "C2/c", "property": "Seebeck coefficient against doping and temperature", "of": {"carriers": "holes"}, "method": {"name": "Boltzmann equation at a constant relaxation time, on HSE06's bands with spin–orbit coupling, as our own script fitted them to its levels and r²SCAN's", "program": "The DFT code and BoltzTraP2 26.3.1", "known_error": "In our only tests with gaps over 1 eV in r²SCAN, on three oxides and TiCoSb, whose gaps reach 2.2 eV, it fell short of all 14 measured coefficients, typically by a third. Our checks add no k-points between the lines that a note describes, so a value can occasionally be off by several times what they show, above all where many bands cross near an edge, as in a supercell."}, "notes": ["Each mass is that of one parabolic band with as many holes and the same conductivity or Seebeck coefficient.", "The values without an axis are for grains of all orientations side by side. In so low a symmetry the axes are the conductivity's principal ones, which are found anew at each doping and temperature.", "While one sign of carrier conducts, the coefficient depends on how the relaxation time changes with energy, and not on its length. The second set of values has scattering in proportion to the density of states, which in doped crystals missed measurements by more, nearly always falling short, and sometimes had the wrong sign.", "Doping only moves the Fermi level in the static crystal's bands, which is crude at 10²¹ per cm³. Phonon drag and polarons are left out, and whether the crystal can be so doped or so heated isn't calculated.", "The remaining notes are on the crystal's structure and ground state.", "The gap in r²SCAN is typically 20 to 30% too narrow, by our tests."], "caution": "Some of these results are doubtful; see the notes after them.", "values": {"net_doping_per_cm3": [1e+18, 1e+19, 1e+20, 1e+21], "seebeck_coefficient_microvolt_per_K": {"300 K": [622, 424, 234, 90], "600 K": [728, 530, 334, 152], "900 K": [782, 583, 386, 194]}, "seebeck_coefficient_with_scattering_by_density_of_states_microvolt_per_K": {"300 K": [554, 356, 163, 7], "600 K": [652, 454, 257, 76], "900 K": [714, 516, 319, 130]}, "seebeck_coefficient_by_axis_microvolt_per_K": {"best conducting": {"300 K": [617, 420, 230, 80], "600 K": [717, 519, 322, 140], "900 K": [773, 574, 377, 191]}, "second": {"300 K": [620, 422, 234, 93], "600 K": [721, 523, 326, 140], "900 K": [764, 566, 368, 172]}, "third": {"300 K": [639, 441, 249, 106], "600 K": [762, 564, 368, 189], "900 K": [819, 621, 423, 226]}}, "conductivity_over_relaxation_time_1e18_per_ohm_m_s": {"300 K": [0.0095, 0.094, 0.89, 5.9], "600 K": [0.0054, 0.054, 0.52, 4.1], "900 K": [0.0036, 0.036, 0.35, 3.1]}, "conductivity_over_relaxation_time_by_axis_1e18_per_ohm_m_s": {"best conducting": {"300 K": [0.013, 0.13, 1.2, 7.8], "600 K": [0.0069, 0.069, 0.67, 5.1], "900 K": [0.0044, 0.044, 0.43, 3.7]}, "second": {"300 K": [0.01, 0.1, 0.97, 6.5], "600 K": [0.0057, 0.057, 0.56, 4.3], "900 K": [0.0036, 0.036, 0.35, 3.0]}, "third": {"300 K": [0.0051, 0.051, 0.49, 3.5], "600 K": [0.0035, 0.035, 0.34, 2.9], "900 K": [0.0028, 0.028, 0.28, 2.5]}}, "fermi_level_below_the_valence_band_top_eV": {"300 K": [-0.12, -0.06, 0.0, 0.09], "600 K": [-0.33, -0.21, -0.09, 0.05], "900 K": [-0.55, -0.37, -0.19, 0.0]}, "conductivity_mass_in_electron_masses": {"300 K": [3.0, 3.0, 3.2, 4.8], "600 K": [5.2, 5.2, 5.4, 6.8], "900 K": [7.8, 7.9, 8.0, 9.2]}, "seebeck_mass_in_electron_masses": {"300 K": [2.7, 2.7, 2.8, 3.2], "600 K": [3.1, 3.1, 3.1, 3.1], "900 K": [3.1, 3.1, 3.1, 3.1]}, "highest_power_factor_over_relaxation_time_1e10_W_per_m_K2_s": {"300 K": 5.9, "600 K": 9.8, "900 K": 12}, "doping_at_that_power_factor_per_cm3": {"300 K": 3e+20, "600 K": 7e+20, "900 K": 1e+21}, "seebeck_coefficient_at_that_power_factor_microvolt_per_K": {"300 K": 149, "600 K": 180, "900 K": 194}, "gap_of_these_bands_eV": 3.73}, "structure": {"cell": {"a": 14.943, "b": 6.846, "c": 11.811, "beta": 123.06}, "sites": [["K", "8f", 0.1012, 0.2307, 0.0228], ["B", "8f", 0.1164, 0.2756, 0.3512], ["S", "4e", 0, 0.4552, 0.25], ["S", "8f", 0.0773, 0.02, 0.2704], ["S", "8f", 0.1368, 0.2943, 0.5253], ["S", "8f", 0.2305, 0.3769, 0.3408]], "relaxed_in": "r²SCAN", "starting_structure": "a measured one from the Crystallography Open Database"}, "ground_state": {"method": "r²SCAN", "program": "dft", "energy_above_hull_meV_per_atom": 0, "magnetic_order": "none"}, "notes_on_the_results": {"notes": ["The bands are r²SCAN's, corrected by a fit to HSE06's own levels at 36 k-points. Near the edges the fit misses a point that is left out of it by about 3 meV, on average.", "The bands have a gap of 3.73 eV, against a gap of 2.89 eV in r²SCAN with spin–orbit coupling.", "Within 0.3 eV of their top, the valence bands have maxima at Γ (one valley), at Γ (one valley, 0.14 eV lower) and at a point near k = (0.35, 0.02, −0.12) (2 valleys, 0.22 eV lower). Here k is in the reciprocal axes of the conventional cell. Valleys with a barrier of under 15 meV between them count as one. Where two bands cross, the interpolation can make the crossing look like a valley.", "The sums count the calculated bands' states within 1.2 eV of the band edges, with BoltzTraP2's limit on the Fermi function's argument (fd._FD_XMAX) set to 60. For the second set, our script finds the mean squared velocity at each energy in bins of 0.005 meV, on up to eight randomly shifted k-meshes.", "BoltzTraP2 interpolated the bands from 888 k-points that symmetry leaves distinct, and misses further points near the edges by about 1 meV. The crystal's lattice planes lie up to 9.9 Å apart, so each k-point near a band edge was put on a line of 12 across the zone, at right angles to those planes. As a check, the sums were repeated with lines of half as many, and with a Fourier series that is smoother from one line to the next, each time with other random shifts. That changes the given tables of Seebeck coefficients and conductivities by 5% or less, with a coefficient's size taken as at least 86 μV/K and at most 500.", "The highest power factor is sought among the dopings of 10¹⁷ to 10²¹ per cm³ that give the coefficient the carriers' own sign, and leave the Fermi level within 0.5 eV of the gap. At 900 K it is still rising at one of those limits."]}, "run_times": {"this_property": ["r²SCAN+SOC single point with band energies, 7 runs (22 atoms, 24 k-points): from 16 s (bands at 6 k-points) to 73 s (bands at 82 k-points) on 16 vCPUs (AMD EPYC), summing to 5.5 min.", "Gaussian-process model of a hybrid's correction to the bands, 3 runs: 2 s each on 4 vCPUs (Intel Xeon), summing to 6 s.", "HSE06+SOC single point with band energies, 3 runs (22 atoms, 12 k-points, light settings): from 84 s (bands at 9 k-points) to 95 s (bands at 12 k-points) on 32 vCPUs (AMD EPYC), summing to 4.5 min.", "r²SCAN+SOC single point with band energies, 6 runs (22 atoms, 24 k-points, bands at 101 k-points): 95 s to 4.2 min each on 16 vCPUs (Intel Xeon), summing to 17 min.", "BoltzTraP2, band interpolation and Boltzmann transport, 3 runs (22 atoms, 15 bands): from 10 s (813 irreducible k-points) to 18 s (888 irreducible k-points) on 4 vCPUs (AMD EPYC), summing to 44 s.", "BoltzTraP2, band interpolation and search for valleys (22 atoms, 15 bands, 288 irreducible k-points): 3 s on 4 vCPUs (AMD EPYC).", "Together these used 8.5 vCPU-hours."]}}